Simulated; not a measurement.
{"formula": "Hf2Co7", "space_group": "Fmmm", "property": "Bader charges", "method": {"name": "r²SCAN, with Bader's analysis of the density", "program": "our DFT code", "known_error": "In our tests on over 100 crystals, our DFT code's and VASP's mean charges of an element differed by 0.01 e in the median, and by about 0.3 e at most, in perchlorates, where our DFT code's match a calculation with all the electrons."}, "notes": ["Sites are numbered by element in the order of the structure's list, and are given only where an element's atoms differ by 0.05 e or more.", "A Bader charge is not an oxidation state: in a salt it's usually smaller, and in an alloy it also counts how the atoms share the space.", "Our own script averages the atoms' charges, and gives any maximum of the density on a bond between two like atoms of a non-metal or metalloid to those atoms.", "Electrons between the atoms, as in an electride, count as an atom's unless the density has a maximum there.", "The values leave out spin–orbit coupling.", "The remaining notes are on the crystal's structure and ground state.", "r²SCAN puts the magnetic metals Cr, Fe and Co too low in energy beside many of their compounds, so one that has been made can seem unstable, most of all where that element is among its competing phases.", "r²SCAN can give a metal moments that are too large, or that the real one lacks, and can choose the wrong order."], "values": {"mean_charges_e": {"Hf": 1.59, "Co": -0.45}, "charges_of_unlike_sites_e": {"Co1": -0.51, "Co2": -0.4, "Co3": -0.47}, "mean_basin_volumes_Å3": {"Hf": 12.9, "Co": 12.8}}, "structure": {"cell": {"a": 4.545, "b": 8.482, "c": 12.003}, "sites": [["Hf", "8i", 0, 0, 0.3631], ["Co", "4a", 0, 0, 0], ["Co", "8e", 0.25, 0.25, 0], ["Co", "16m", 0, 0.1666, 0.1729]], "relaxed_in": "r²SCAN", "starting_structure": "a calculated one from the Materials Project"}, "ground_state": {"method": "r²SCAN", "program": "our DFT code", "energy_above_hull_meV_per_atom": 23, "magnetic_order": "ferromagnetic"}, "notes_on_the_results": {"notes": ["The remaining notes are on the crystal's structure and ground state.", "The crystal's relaxation began in space group C2/m with 18 atoms in the primitive cell, and ended within 0.03 Å of the higher symmetry of space group Fmmm."]}, "run_times": {"this_property": ["Our DFT code, r²SCAN single point with Bader charges (18 atoms, 384 k-points, spin-polarised): 2.5 min on 16 vCPUs (AMD EPYC)."]}}